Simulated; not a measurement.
{"formula": "Ba4WN4Cl2", "space_group": "P2_1/m", "property": "spin–orbit splittings at the band edges", "method": {"name": "r²SCAN with spin–orbit coupling", "program": "dft", "known_error": "In our tests on 11 semiconductors with no atom heavier than tellurium, r²SCAN's split-off energies were typically 5% under the measured ones (in Carrier and Wei, arXiv:cond-mat/0403409), while its gaps are usually too narrow, and its spin splittings have had only one test against measurement (Sakano et al., arXiv:1205.3005)."}, "notes": ["The bands, and so the gap, were made self-consistent with spin–orbit coupling, with no atom moved.", "The crystal has an inversion, which with time reversal keeps every level twofold, so no band's spins are split.", "Coordinates of k are in the reciprocal axes of the conventional cell.", "The remaining notes are on the crystal's structure and ground state.", "The gap in r²SCAN+rVV10 is typically 20 to 30% too narrow, by our tests."], "values": {"r²SCAN_gap_without_the_coupling_eV": 2.77, "r²SCAN_gap_with_the_coupling_eV": 2.77, "valence_top_at": "near k = (0, 0.25, 0)", "conduction_bottom_at": "Γ", "valence_spin_splitting_meV": 0, "valence_spin_splitting_coefficient_α_eV_Å": 0, "conduction_spin_splitting_meV": 0, "conduction_spin_splitting_coefficient_α_eV_Å": 0}, "structure": {"cell": {"a": 8.435, "b": 6.151, "c": 10.679, "beta": 100.16}, "sites": [["Ba", "2e", -0.0021, 0.25, 0.3682], ["Ba", "2e", 0.2891, 0.25, 0.7105], ["Ba", "2e", 0.4411, 0.25, 0.3798], ["Ba", "2e", 0.8126, 0.25, 0.913], ["W", "2e", 0.7759, 0.25, 0.6007], ["N", "2e", 0.6109, 0.25, 0.6966], ["N", "2e", 0.9674, 0.25, 0.7171], ["N", "4f", 0.2398, 0.5026, 0.5028], ["Cl", "2e", 0.1614, 0.25, 0.1026], ["Cl", "2e", 0.6584, 0.25, 0.1613]], "relaxed_in": "r²SCAN+rVV10", "starting_structure": "a calculated one from the Materials Project"}, "ground_state": {"method": "r²SCAN+rVV10", "program": "dft", "energy_above_hull_meV_per_atom": 0, "magnetic_order": "none"}, "notes_on_the_results": {"notes": ["Without the coupling, neither edge is a threefold level that lies clear of the other bands, so no split-off energy is given."]}, "run_times": {"this_property": ["r²SCAN single point (22 atoms, 18 k-points): 15 s on 4 vCPUs (AMD EPYC).", "r²SCAN single point (22 atoms, 72 k-points): 13 s on 16 vCPUs (AMD EPYC).", "r²SCAN single point with band energies, 2 runs (22 atoms, 18 k-points): 7 s (bands at 14 k-points) and 18 s (bands at 56 k-points) on 16 vCPUs (AMD EPYC).", "r²SCAN+SOC single point with band energies (22 atoms, 18 k-points, with a search for the band edges over many further k-points): 38 s on 16 vCPUs (AMD EPYC).", "Together these used 21 vCPU-minutes."]}}